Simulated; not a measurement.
{"formula": "Bi3AlSe6", "space_group": "Cmc2_1", "property": "refractive index and optical absorption", "method": {"name": "r²SCAN with spin–orbit coupling, by independent particles, with the shift that would give HSE06's gap without the coupling, and without excitons, local fields or phonons", "program": "dft", "known_error": "In our tests it missed 15 measured gaps of compounds of Tl, Pb or Bi by 0.4 eV on average, mostly too low, and eight refractive indices were 4% too high."}, "notes": ["Each transition is smeared by 0.1 eV, which limits how well an onset is placed.", "The remaining notes are on the crystal's structure and ground state.", "Without spin–orbit coupling, the gap in r²SCAN+rVV10 of a compound of Pb, Bi or Po can be far wider than the real one, as it is in PbTe and Bi₂Te₃.", "With spin–orbit coupling a gap in r²SCAN+rVV10 is usually too narrow, so it needn't be nearer the real one than the gap without."], "caution": "The crystal's structure or ground state is in some doubt; see the notes after the results.", "structure": {"cell": {"a": 11.452, "b": 14.166, "c": 6.831}, "sites": [["Bi", "4a", 0, 0.1013, 0], ["Bi", "8b", 0.1845, 0.3983, 0.0919], ["Al", "4a", 0, 0.3009, 0.6327], ["Se", "4a", 0, 0.2792, 0.2896], ["Se", "4a", 0, 0.4555, 0.7748], ["Se", "8b", 0.1622, 0.0309, 0.2984], ["Se", "8b", 0.165, 0.234, 0.8008]], "relaxed_in": "r²SCAN+rVV10", "starting_structure": "a calculated one from the Alexandria database"}, "values": {"refractive_index_at_long_wavelengths": 3.96, "electronic_permittivity": 15.7, "refractive_index_at_589_nm": 4.46, "refractive_index_at_589_nm_by_polarisation": {"along a": 4.63, "along b": 4.47, "along c": 4.28}, "birefringence_at_long_wavelengths": 0.201, "birefringence_at_589_nm": 0.345, "abbe_number": null, "onset_of_direct_absorption_at_1_per_μm_eV": 1.26, "onset_above_band_gap_eV": 0.16, "onset_of_direct_absorption_at_10_per_μm_eV": 1.41, "direct_absorption_at_589_nm_per_μm": 49, "efficiency_of_an_ideal_solar_cell_0.5_μm_thick_by_direct_absorption_percent": 27.4}, "ground_state": {"method": "r²SCAN+rVV10", "program": "dft", "energy_above_hull_meV_per_atom": 59, "magnetic_order": "none"}, "notes_on_the_results": {"notes": ["Every transition is moved up by 0.26 eV, which without the coupling would make the least direct gap 1.70 eV, as in HSE06. The coupling narrows r²SCAN's least direct gap by 0.44 eV, to 1.00 eV, which the shift makes 1.26 eV. It narrows r²SCAN's band gap by 0.38 eV, and the same change turns the 1.48 eV in HSE06 into 1.10 eV.", "Up to 8 eV, the mean ε₂, smoothed by 0.1 eV, has a peak of 20 at 2.1 eV.", "Light of 589 nm lies above the direct gap, so the index there is the real part of a complex one, which we haven't tested and which can change fast with the wavelength. The mean index doesn't rise from 656 nm to 486, where it is 4.92 and 3.57, so it has no Abbe number.", "Sunlight (AM1.5G) offers 44.2 mA/cm² above the band gap of 1.10 eV, of which a film 500 nm thick on a mirror, with no reflection at its front, absorbs 37.0 by direct transitions. With only the radiative loss of a perfect absorber with that gap, a film's efficiency would be 27.4%.", "Without the coupling, by the same functional and shift, absorption would reach 1 per μm at 1.83 eV, which is 0.35 eV above its band gap of 1.48 eV; at 589 nm the absorption would be 25 per μm and the index 5.13; a film's efficiency would be 20.8%.", "The remaining notes are on the crystal's structure and ground state.", "The ground state's band edges weren't searched for again with spin–orbit coupling, so its gap with that may be too wide."]}, "run_times": {"this_property": ["r²SCAN single point, 2 runs (20 atoms): 20 s (16 k-points) and 46 s (80 k-points) on 4 vCPUs (AMD EPYC).", "r²SCAN single point with band energies, 3 runs (20 atoms, 16 k-points): from 16 s (bands at 28 k-points) to 24 s (bands at 25 k-points) on 16 vCPUs (AMD EPYC), summing to 63 s.", "HSE06 single point with band energies (20 atoms, 36 k-points, bands at 6 k-points): 64 s on 32 vCPUs (AMD EPYC).", "r²SCAN+SOC single point with band energies (20 atoms, 16 k-points, with a search for the band edges over many further k-points): 41 s on 16 vCPUs (AMD EPYC).", "r²SCAN+SOC single point with independent-particle optics (20 atoms, 64 k-points, 512-point k-mesh for the optics, 486 bands): 13 min on 16 vCPUs (AMD EPYC).", "r²SCAN single point with independent-particle optics (20 atoms, 64 k-points, 512-point k-mesh for the optics, 243 bands): 2.4 min on 16 vCPUs (AMD EPYC).", "r²SCAN single point with independent-particle optics (20 atoms, 36 k-points, 243 bands, k·p interpolation between the k-points): 2.4 min on 4 vCPUs (AMD EPYC).", "Together these used 5.5 vCPU-hours."]}}